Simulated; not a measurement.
{"formula": "AgBiP2Se6", "space_group": "R-3", "property": "formation and cohesive energy", "units": {"formation energy": "eV per atom", "cohesive energy": "eV per atom"}, "notes": ["The measured volume is a single paper's, mostly at room temperature, and other papers' can differ from it by 1 or 2%.", "These energies are for 0 K, without zero-point motion, and without spin–orbit coupling unless their method names it.", "The starting structure is a measured one from the Crystallography Open Database, with 20 atoms in the primitive cell.", "A method without structure_from relaxed the crystal itself. Its time sums all of its runs on this crystal, with any search of magnetic orders. A method with structure_from starts from that ground state, whose runs its time leaves out, and so does one with relaxed_again_from, which then relaxes the crystal by its own method. Runs on elements and free atoms, which many crystals share, are mostly left out too. Machines differ, so like runs' times can differ severalfold. K-points are counted before symmetry."], "caution": "Some of these results are doubtful; see the notes after them.", "calculated": {"the local density approximation": [{"method": "LDA", "program": "our DFT code", "notes": ["Its PAW files were made for PBE, and in tests two programs' LDA formation energies typically differed by 0.01 eV per atom, and by 0.02 in oxides."], "values": {"formation energy": -0.152}, "volume_above_measured_percent": -5.8, "vCPU_hours": 0.15, "longest_run": "Our DFT code, LDA relaxation (20 atoms, 25 k-points, 10 steps): 24 s on 4 vCPUs (AMD EPYC)"}], "GGAs": [{"method": "AM05", "program": "VASP 6.6.1", "caution": "Some of these results are doubtful; see the notes after them.", "values": {"formation energy": -0.197}, "volume_above_measured_percent": 65.7}, {"method": "BLYP", "program": "our DFT code", "caution": "Some of these results are doubtful; see the notes after them.", "values": {"formation energy": -0.177}, "volume_above_measured_percent": 112.2, "vCPU_hours": 1.4, "longest_run": "Our DFT code, BLYP relaxation (20 atoms, 25 k-points, 29 steps): 2.3 min on 4 vCPUs (AMD EPYC)"}, {"method": "PBE", "program": "VASP 6.6.1", "values": {"formation energy": -0.195}, "volume_above_measured_percent": 17.4}, {"method": "PBE", "program": "our DFT code", "values": {"formation energy": -0.198}, "volume_above_measured_percent": 17.7, "vCPU_hours": 0.28, "longest_run": "Our DFT code, PBE relaxation (20 atoms, 25 k-points, 11 steps): 35 s on 4 vCPUs (AMD EPYC)"}, {"method": "PBEsol", "program": "our DFT code", "values": {"formation energy": -0.172}, "volume_above_measured_percent": -0.4, "vCPU_hours": 0.29, "longest_run": "Our DFT code, PBEsol relaxation (20 atoms, 25 k-points, 10 steps): 28 s on 4 vCPUs (AMD EPYC)"}, {"method": "PBEsol", "program": "VASP 6.6.1", "values": {"formation energy": -0.167}, "volume_above_measured_percent": -0.6}, {"method": "revPBE", "program": "our DFT code", "caution": "Some of these results are doubtful; see the notes after them.", "values": {"formation energy": -0.184}, "volume_above_measured_percent": 54.7, "vCPU_hours": 0.46, "longest_run": "Our DFT code, revPBE relaxation (20 atoms, 25 k-points, 14 steps): 59 s on 4 vCPUs (AMD EPYC)"}, {"method": "RPBE", "program": "our DFT code", "caution": "Some of these results are doubtful; see the notes after them.", "values": {"formation energy": -0.179}, "volume_above_measured_percent": 42.4, "vCPU_hours": 0.46, "longest_run": "Our DFT code, RPBE relaxation (20 atoms, 25 k-points, 10 steps): 37 s on 4 vCPUs (AMD EPYC)"}], "GGAs with dispersion forces": [{"method": "BEEF-vdW", "program": "VASP 6.6.1", "values": {"formation energy": -0.193}, "volume_above_measured_percent": 15.1}, {"method": "optB86b-vdW", "program": "VASP 6.6.1", "values": {"formation energy": -0.159}, "volume_above_measured_percent": 0.7}, {"method": "optB88-vdW", "program": "VASP 6.6.1", "values": {"formation energy": -0.162}, "volume_above_measured_percent": 3.2}, {"method": "PBE+D3", "program": "our DFT code", "values": {"formation energy": -0.172}, "volume_above_measured_percent": -2.1, "vCPU_hours": 0.19, "longest_run": "Our DFT code, PBE+D3 relaxation (20 atoms, 25 k-points, 9 steps): 26 s on 4 vCPUs (AMD EPYC)"}, {"method": "rev-vdW-DF2", "program": "VASP 6.6.1", "values": {"formation energy": -0.159}, "volume_above_measured_percent": 1.0}, {"method": "revPBE+D3", "program": "our DFT code", "values": {"formation energy": -0.162}, "volume_above_measured_percent": -5.8, "vCPU_hours": 0.25, "longest_run": "Our DFT code, revPBE+D3 relaxation (20 atoms, 25 k-points, 9 steps): 24 s on 4 vCPUs (AMD EPYC)"}, {"method": "rVV10", "program": "VASP 6.6.1", "values": {"formation energy": -0.151}, "volume_above_measured_percent": 4.3}, {"method": "vdW-DF-cx", "program": "VASP 6.6.1", "values": {"formation energy": -0.154}, "volume_above_measured_percent": -1.5}, {"method": "vdW-DF2", "program": "VASP 6.6.1", "values": {"formation energy": -0.152}, "volume_above_measured_percent": 15.5}, {"method": "vdW-DF3-opt2", "program": "VASP 6.6.1", "values": {"formation energy": -0.154}, "volume_above_measured_percent": -0.2}], "meta-GGAs": [{"method": "LAK", "program": "VASP 6.6.1", "values": {"formation energy": -0.231}, "volume_above_measured_percent": 11.1}, {"method": "MS2", "program": "VASP 6.6.1", "values": {"formation energy": -0.174}, "volume_above_measured_percent": 7.4}, {"method": "OFR2", "program": "VASP 6.6.1", "notes": ["In our tests this functional took one or more elements, which it isn't run on, to energies that seem too low by over 0.1 eV per atom. A compound could do the same."], "values": {"formation energy": -0.192}, "volume_above_measured_percent": 1.0}, {"method": "revTPSS", "program": "VASP 6.6.1", "notes": ["In our tests this functional took one or more elements, which it isn't run on, to energies that seem too low by over 0.1 eV per atom. A compound could do the same."], "values": {"formation energy": -0.18}, "volume_above_measured_percent": 8.0}, {"method": "r²SCAN", "program": "our DFT code", "values": {"formation energy": -0.247, "cohesive energy": 2.96}, "volume_above_measured_percent": 7.5, "vCPU_hours": 0.51, "longest_run": "Our DFT code, r²SCAN single point with band energies (20 atoms, 25 k-points, bands at 33 k-points): 25 s on 16 vCPUs (AMD EPYC)"}, {"method": "r²SCAN", "program": "VASP 6.6.1", "values": {"formation energy": -0.245, "cohesive energy": 2.96}, "volume_above_measured_percent": 7.4}, {"method": "r²SCAN", "program": "ABINIT 10.8.3", "values": {"formation energy": -0.242}, "volume_above_measured_percent": 7.2}, {"method": "r²SCAN+D3", "program": "our DFT code", "values": {"formation energy": -0.241}, "volume_above_measured_percent": 1.2, "vCPU_hours": 0.61, "longest_run": "Our DFT code, r²SCAN+D3 relaxation (20 atoms, 25 k-points, 9 steps): 53 s on 16 vCPUs (Intel Xeon)"}, {"method": "r²SCAN+D4", "program": "our DFT code", "values": {"formation energy": -0.243}, "volume_above_measured_percent": 2.5, "vCPU_hours": 0.48, "longest_run": "Our DFT code, r²SCAN+D4 single point with band energies (20 atoms, 25 k-points, bands at 33 k-points): 21 s on 16 vCPUs (AMD EPYC)"}, {"method": "r²SCAN+rVV10", "program": "our DFT code", "values": {"formation energy": -0.238, "cohesive energy": 3.14}, "volume_above_measured_percent": 1.5, "vCPU_hours": 0.35, "longest_run": "Our DFT code, r²SCAN+rVV10 single point with band energies (20 atoms, 25 k-points, bands at 41 k-points): 13 s on 16 vCPUs (AMD EPYC)"}, {"method": "r²SCAN-L", "program": "VASP 6.6.1", "notes": ["In our tests this functional took one or more elements, which it isn't run on, to energies that seem too low by over 0.1 eV per atom. A compound could do the same."], "values": {"formation energy": -0.222}, "volume_above_measured_percent": 7.3}, {"method": "SCAN", "program": "VASP 6.6.1", "values": {"formation energy": -0.19}, "volume_above_measured_percent": 5.3}, {"method": "r²SCAN+rVV10, corrected for spin–orbit coupling", "program": "our DFT code", "structure_from": "r²SCAN+rVV10", "spin_orbit_shift_from": {"formation energy": "r²SCAN+rVV10+SOC in our DFT code"}, "values": {"formation energy": -0.21}, "vCPU_hours": 0.08, "longest_run": "Our DFT code, r²SCAN+rVV10+SOC single point with band energies (20 atoms, 16 k-points, bands at 9 k-points): 18 s on 16 vCPUs (AMD EPYC)"}, {"method": "r²SCAN, corrected for spin–orbit coupling", "program": "our DFT code", "structure_from": "r²SCAN", "spin_orbit_shift_from": {"formation energy": "r²SCAN+SOC in our DFT code"}, "values": {"formation energy": -0.219}, "vCPU_hours": 0.093, "longest_run": "Our DFT code, r²SCAN+SOC single point with band energies (20 atoms, 16 k-points, bands at 10 k-points): 21 s on 16 vCPUs (Intel Xeon)"}], "hybrid functionals": [{"method": "B3LYP", "program": "our DFT code", "caution": "Some of these results are doubtful; see the notes after them.", "values": {"formation energy": -0.225}, "volume_above_measured_percent": 91.3, "vCPU_hours": 5.7, "longest_run": "Our DFT code, B3LYP relaxation (20 atoms, 16 k-points, 22 steps): 8.9 min on 16 vCPUs (Intel Xeon)"}, {"method": "HSE06", "program": "our DFT code", "values": {"formation energy": -0.247}, "volume_above_measured_percent": 14.8, "vCPU_hours": 2.1, "longest_run": "Our DFT code, HSE06 relaxation (20 atoms, 16 k-points, 9 steps): 2.4 min on 16 vCPUs (Intel Xeon)"}, {"method": "HSE06", "program": "VASP 6.6.1", "values": {"formation energy": -0.247}, "volume_above_measured_percent": 13.2}, {"method": "HSE06+D3", "program": "our DFT code", "values": {"formation energy": -0.232}, "volume_above_measured_percent": -4.6, "vCPU_hours": 0.91, "longest_run": "Our DFT code, HSE06+D3 relaxation (20 atoms, 16 k-points, 7 steps): 79 s on 16 vCPUs (Intel Xeon)"}, {"method": "HSEsol", "program": "our DFT code", "values": {"formation energy": -0.242}, "volume_above_measured_percent": 1.8, "vCPU_hours": 5.7, "longest_run": "Our DFT code, HSEsol relaxation (20 atoms, 16 k-points, 11 steps): 17 min on 16 vCPUs (AMD EPYC)"}, {"method": "PBE0", "program": "our DFT code", "values": {"formation energy": -0.25}, "volume_above_measured_percent": 14.8, "vCPU_hours": 2.2, "longest_run": "Our DFT code, PBE0 relaxation (20 atoms, 16 k-points, 10 steps): 3.6 min on 16 vCPUs (AMD EPYC)"}, {"method": "r²SCAN0", "program": "our DFT code", "values": {"formation energy": -0.28}, "volume_above_measured_percent": 7.3, "vCPU_hours": 1.9, "longest_run": "Our DFT code, r²SCAN0 relaxation (20 atoms, 16 k-points, 7 steps): 3.6 min on 16 vCPUs (Intel Xeon)"}, {"method": "r²SCANh", "program": "our DFT code", "values": {"formation energy": -0.262}, "volume_above_measured_percent": 7.4, "vCPU_hours": 1.2, "longest_run": "Our DFT code, r²SCANh single point with band energies (20 atoms, 25 k-points, bands at 3 k-points): 68 s on 16 vCPUs (Intel Xeon)"}, {"method": "HSE06, corrected for spin–orbit coupling", "program": "our DFT code", "structure_from": "HSE06", "spin_orbit_shift_from": {"formation energy": "r²SCAN+SOC in our DFT code"}, "values": {"formation energy": -0.217}, "vCPU_hours": 1.2, "longest_run": "Our DFT code, HSE06+SOC single point with band energies (20 atoms, 16 k-points, bands at 2 k-points): 8.1 min on 8 vCPUs (AMD EPYC)"}]}, "notes_on_the_results": {"notes_on_several_methods": [{"methods": "all", "note": "Its formation energy is from fcc Ag (space group Fm-3m), rhombohedral Bi (space group R-3m), black P (space group Cmce; measured enthalpies usually start from red P or else from white P, which lies higher) and trigonal Se (space group P3_121)."}, {"methods": ["AM05", "BLYP", "revPBE", "RPBE", "B3LYP"], "note": "Its relaxation moved far from the starting structure, so its bonding may differ from the real crystal's."}, {"methods": ["AM05", "BLYP", "revPBE", "RPBE", "B3LYP"], "note": "Its layers, chains or molecules are all but unbound in this functional, so its volume probably depends on where the relaxation stopped."}]}}